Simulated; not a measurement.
{"formula": "Te2Se", "space_group": "P6_3mc", "property": "point defect", "of": {"defect": "F on Se's site"}, "method": {"name": "r²SCAN+rVV10 supercell at one k-point, searched from several starting structures in PBEsol, corrected for its size, and set against HSE06's band edges", "program": "VASP 6.6.1, with our DFT code for the band edges and the permittivity, and pydefect 0.10.1 for the correction"}, "notes": ["Charges from +1 to −1 were calculated, in a supercell of 48 atoms whose images lie 10.8 Å apart. There, at one mean-value k-point, away from Γ, VASP relaxed eleven defect structures with PBEsol, and then, with r²SCAN+rVV10, the best at each charge that the defect held. A relaxation stops, often at its first step in the second functional, once it is predicted to gain under 4 meV more in the first or 8 meV in the second, and that gain is counted. One that runs out of steps may have up to 50 meV left. The size correction (after Kumagai and Oba) uses a static permittivity of 18 to 194 by axis.", "F₂ is taken as no richer than at 1000 K and 1 bar, and all else is at 0 K.", "The remaining notes are on the crystal's structure and ground state.", "Without spin–orbit coupling, a narrow gap in r²SCAN+rVV10 of a compound of Sb, Te, Hg or Tl can be too wide as well as too narrow.", "With spin–orbit coupling a gap in r²SCAN+rVV10 is usually too narrow, so it needn't be nearer the real one than the gap without."], "caution": "Some of these results are doubtful; see the notes after them.", "structure": {"cell": {"a": 4.07, "c": 12.738}, "sites": [["Te", "2a", 0, 0, 0], ["Te", "2b", "1/3", "2/3", 0.1472], ["Se", "2b", "1/3", "2/3", 0.7738]], "relaxed_in": "r²SCAN+rVV10", "starting_structure": "a calculated one from the Open Quantum Materials Database"}, "values": {"host_band_gap_eV": 0.8, "stable_charges": [1, -1], "further_charges_may_be_stable": true, "transition_levels": [{"charges": "+1/-1", "above_valence_band_eV": 0.77, "below_conduction_band_eV": 0.03}], "formation_energy_with_fermi_level_at_valence_band_top_eV": {"+1": 0.07, "-1": 1.61}, "formation_energy_with_fermi_level_in_mid_gap_eV": 0.47, "growth_for_these_energies": {"favours_the_defect": "most", "chemical_potentials_from_elements_at_0_K_eV": {"F": -2.84, "Se": -0.03}, "in_equilibrium_with": ["the phases into which the crystal would decompose, in its place", "elemental Te", "solid TeSe from the Materials Project", "solid TeF₄ from the Materials Project"]}}, "ground_state": {"method": "r²SCAN+rVV10", "program": "our DFT code", "energy_above_hull_meV_per_atom": 56, "magnetic_order": "none"}, "notes_on_the_results": {"notes": ["Aligned by the mean electrostatic potential, HSE06's valence-band top lies 0.12 eV below r²SCAN+rVV10's, and its conduction-band bottom 0.07 eV above r²SCAN+rVV10's, whose gap is 0.60 eV with the supercell's settings. These values leave out spin–orbit coupling, which narrows the ground state's gap by 0.31 eV. Unless it is said below, a deep level stays put while those edges move, so its depth changes by that edge's shift.", "The level (+1/−1) takes more than one electron at once, but there the charge 0 lies 0.03 eV higher by a hydrogen-like estimate, so near that a negative U isn't shown.", "At a charge of +1, it has 3 Te at 2.52 Å, where Se had 3 Te at 2.85 Å, and lies 0.8 Å off the site. At a charge of −1, it has 2 Te at 2.32 to 2.39 Å, where Se had 3 Te at 2.85 Å (of which 1 Te is now 3.28 Å away), and lies 1.1 Å off the site.", "These energies put the crystal 47 meV per atom above its competing phases of other formulas, so it is taken as level with them, which narrows the chemical potentials' range or fixes them.", "The level (+1/−1) lies so near the conduction-band bottom that the charge −1 may not be stable. Only the nearest neighbours are listed, so longer bonds may be left out.", "The remaining notes are on the crystal's structure and ground state.", "The crystal's relaxation began in space group Cmc2_1 with 6 atoms in the primitive cell, and ended within 0.03 Å of the higher symmetry of space group P6_3mc.", "The crystal lies 56 meV per atom above another structure of this formula, one from our own calculations in space group C2, whose strongest bonds, judged by their lengths, form chains."], "on_the_method": {"known_error": "Twenty donors' levels were 0.15 eV from measured ones on average, but the seven deeper than 0.1 eV were 0.4 off and the worst 1.4; formation energies were 0.5 eV off for Schottky and Frenkel pairs, nearly all in halides, and a like calculation of neutral oxygen vacancies was 0.8 eV off."}}, "run_times": {"this_property": ["Our DFT code, r²SCAN single point, 2 runs (6 atoms): 11 s (48 k-points) and 18 s (243 k-points) on 4 vCPUs (AMD EPYC).", "Our DFT code, r²SCAN single point with band energies, 4 runs (6 atoms, 128 k-points): from 14 s (bands at 10 k-points) to 35 s (bands at 147 k-points) on 4 vCPUs (AMD EPYC), summing to 93 s.", "Our DFT code, HSE06 single point with band energies (6 atoms, 96 k-points, bands at 9 k-points): 2.6 min on 16 vCPUs (AMD EPYC).", "Our DFT code, r²SCAN single point with band energies (6 atoms, 96 k-points, bands at 4 k-points): 12 s on 4 vCPUs (AMD EPYC).", "Our DFT code, r²SCAN DFPT Γ-point phonons, permittivity and Born charges with their ground state (6 atoms, 243 k-points, 784-point k-mesh for the density and further k-points of its own for the field's response): 1.7 min on 16 vCPUs (AMD EPYC).", "pydefect, finite-size charge corrections, 16 runs: 2 to 3 s each on 4 vCPUs (AMD EPYC), summing to 46 s.", "Its runs, timed or not, include those on the perfect crystal, and any on an element, but not those behind its hull of competing phases."]}}